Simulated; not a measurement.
{"formula": "Hf3TiO8", "space_group": "I-42m", "property": "point defect", "of": {"defect": "O vacancy", "site": ["O", "8i", 0.208, 0.208, 0.1572]}, "method": {"name": "DD-RSH-CAM supercell at one k-point, with the atoms held where r²SCAN left them after a search in PBEsol, and corrected for its size", "program": "VASP 6.6.1, with our DFT code for the band gap and the permittivities, and pydefect 0.10.1 for the correction", "known_error": "Seven anion vacancies' levels were 0.2 eV from measured ones on average."}, "notes": ["Charges from +2 to −2 were calculated, in a supercell of 60 atoms whose images lie 9.5 Å apart. There, at one mean-value k-point, away from Γ, VASP relaxed eleven defect structures with PBEsol, and then, with r²SCAN, the best at each charge that the defect held. A relaxation stops, often at its first step in the second functional, once it is predicted to gain under 4 meV more in the first or 8 meV in the second, and that gain is counted. One that runs out of steps may have up to 50 meV left. The size correction (after Kumagai and Oba) uses a static permittivity of 17 to 56 by axis. Of two sites it is on the one that is lowest at a charge of +2, by 0.28 eV in PBEsol. Its other charges were started only there, and on another site its levels may differ.", "The remaining notes are on the crystal's structure and ground state.", "In a wide-gap oxide of Ti, V, Nb, Ta, Mo or W, the gap in r²SCAN is typically 0 to 15% below the measured edge of absorption, by our tests."], "caution": "Some of these results are doubtful; see the notes after them.", "values": {"stable_charges": null, "transition_levels": null}, "structure": {"cell": {"a": 5.012, "c": 10.408}, "sites": [["Hf", "2a", 0, 0, 0], ["Hf", "4d", 0, 0.5, 0.25], ["Ti", "2b", 0, 0, 0.5], ["O", "8i", 0.208, 0.208, 0.1572], ["O", "8i", 0.2238, 0.2238, 0.4084]], "relaxed_in": "r²SCAN", "starting_structure": "an ordered model of a disordered alloy, made by putting other elements into a structure from the Materials Project or the Crystallography Open Database and relaxing it with the learned potential PET-OMat"}, "ground_state": {"method": "r²SCAN", "program": "our DFT code", "energy_above_hull_meV_per_atom": 35, "magnetic_order": "none"}, "notes_on_the_results": {"notes": ["VASP then ran DD-RSH-CAM on five of the defect's structures and on the perfect cell, with the atoms held. Those are the states that were stable in r²SCAN or might become so, and the hybrid hasn't tested any other charge. The valence-band top is the perfect cell's highest level, moved by r²SCAN's step from its k-point to the true top, and the gap of 6.3 eV is DD-RSH-CAM's by our DFT code. These values leave out spin–orbit coupling, which hardly changes the ground state's gap. DD-RSH-CAM's share of exact exchange falls from 100% at short range to 20% at long range, which is the inverse of the crystal's electronic permittivity, and is half way between at 0.3 Å. Where a band edge is made of d levels whose shell isn't full, DD-RSH-CAM's gap can be far too wide: by 1 to 3 eV in the monoxides from MnO to NiO (Liu et al., 2020, J. Phys.: Condens. Matter 32, 015502). In our tests it is 0.7 eV too wide in TiO₂, whose shell is empty, and in LiCoO₂, whose cobalt has no moment, it is 6.5 eV where HSE06 gives 4.2.", "Its levels in DD-RSH-CAM aren't settled, since not every run finished soundly.", "Counting from the valence-band top, the study from r²SCAN's energies, in HSE06's gap of 5.2 eV, has (+2/0) at 4.21 eV; (0/−1) at 4.35 eV. That puts (+2/0) 0.95 eV and (0/−1) 0.81 eV below HSE06's conduction-band bottom.", "These further numbers aren't settled. By DD-RSH-CAM's own states, at +2, +1, 0 and −1, (+2/−1) lies 1.52 eV below the conduction-band bottom."]}, "run_times": {"this_property": ["Our DFT code, r²SCAN DFPT permittivity and Born charges with their ground state (12 atoms, 75 k-points, 75-point k-mesh for the density and further k-points of its own for the field's response): 13 s on 4 vCPUs (AMD EPYC).", "Our DFT code, RPA@r²SCAN dielectric matrix at one q-point with its ground state (12 atoms, 9 k-points, 1,173 empty bands, 150 eV screening cutoff): 24 s on 16 vCPUs (AMD EPYC).", "Our DFT code, DD-RSH-CAM single point (12 atoms, 75 k-points): 29 s on 16 vCPUs (AMD EPYC).", "Our DFT code, DD-RSH-CAM's screened stand-in single point with band energies (12 atoms, 75 k-points, bands at 5 k-points): 72 s on 16 vCPUs (AMD EPYC).", "Our DFT code, HSE06 single point with band energies (12 atoms, 75 k-points, bands at 5 k-points): 58 s on 16 vCPUs (AMD EPYC).", "Our DFT code, r²SCAN single point with band energies (12 atoms, 147 k-points, bands at 4 k-points): 11 s on 4 vCPUs (AMD EPYC).", "Our DFT code, r²SCAN DFPT Γ-point phonons, permittivity and Born charges with their ground state (12 atoms, 75 k-points, 75-point k-mesh for the density and further k-points of its own for the field's response): 20 s on 16 vCPUs (AMD EPYC).", "Our DFT code, r²SCAN DFPT Γ-point phonons with their ground state (12 atoms, 288 k-points): 49 s on 16 vCPUs (AMD EPYC).", "pydefect, finite-size charge corrections, 16 runs: 2 s each on 4 vCPUs, summing to 32 s.", "Its runs, timed or not, include those on the perfect crystal, and the semilocal search for the defect's structures."]}}